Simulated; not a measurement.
{"formula": "BaCu2AlSe4", "space_group": "I222", "property": "plasma frequency and Fermi velocity", "method": {"name": "r²SCAN+rVV10", "program": "The DFT code and BoltzTraP2 26.3.1", "known_error": "In our tests on 28 metals, its plasma frequencies missed the measured ones by 13% in the median and were mostly too high, most of all in the magnets Fe and FeSn, at 1.7 and 2.6 times the measured."}, "notes": ["BoltzTraP2 interpolated the bands from 188 irreducible k-points. The sums over the Fermi surface are at 300 K, without spin–orbit coupling. The plasma frequency is Drude's, unscreened. All electrons are taken to have one mean free path λ, which isn't calculated. Correlations that make electrons heavier are left out."], "caution": "The crystal's structure or ground state is in some doubt; see the notes after the results.", "values": {"plasma_frequency_eV": 1.7, "rms_fermi_velocity_1e5_m_per_s": 2.32, "resistivity_times_mean_free_path_1e-16_ohm_m2": 43.7, "lowest_plasma_frequency_eV": 1.51, "highest_plasma_frequency_eV": 1.89, "resistivity_times_mean_free_path_along_best_axis_1e-16_ohm_m2": 38.6, "resistivity_times_mean_free_path_along_worst_axis_1e-16_ohm_m2": 57.4}, "structure": {"cell": {"a": 6.582, "b": 7.252, "c": 8.135}, "sites": [["Ba", "2a", 0, 0, 0], ["Cu", "4j", 0, 0.5, 0.1617], ["Al", "2c", 0, 0, 0.5], ["Se", "8k", 0.2133, 0.1891, 0.3337]], "relaxed_in": "r²SCAN+rVV10", "starting_structure": "a calculated one from the Alexandria database"}, "ground_state": {"method": "r²SCAN+rVV10", "program": "dft", "energy_above_hull_meV_per_atom": 92, "magnetic_order": "none"}, "notes_on_the_results": {"notes": ["The plasma frequency is 1.89 eV along c, 1.68 along a and 1.51 along b, with a root mean square of 1.70. On their own k-mesh, these sums have 0.50 states per eV and atom at the Fermi level.", "The resistivity times λ is 38.6 × 10⁻¹⁶ Ω m² along c, 39.4 along a and 57.4 along b, with a harmonic mean of 43.7.", "The remaining notes are on the crystal's structure and ground state.", "Started from a learned potential's guess instead, DFT relaxes the crystal into another form, with space group I-42m and 23.64 Å³ per atom, which is 8 meV per atom lower, and which the energy above the hull doesn't count."]}, "run_times": {"this_property": ["r²SCAN+rVV10 single point with band energies, 3 runs (8 atoms, 6×6×6 k-mesh): from 15 s (bands at 74 k-points) to 23 s (bands at 320 k-points) on 16 vCPUs (AMD EPYC), summing to 56 s.", "BoltzTraP2, band interpolation and Boltzmann transport, 2 runs (8 atoms, 3 bands): 3 s (74 irreducible k-points) and 3 s (188 irreducible k-points) on 4 vCPUs (Intel Xeon).", "Together these used 15 vCPU-minutes."]}}